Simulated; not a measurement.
{"defect": "S in place of O", "place": "1.3 Å into the amorphous HfO₂ from interface 1, monolayer WS₂ under amorphous HfO₂", "stack": "amorphous HfO₂ on monolayer WS₂", "series": ["S on the O site of amorphous HfO₂ in a stack of amorphous HfO₂ on monolayer WS₂, by its depth at interface 1, monolayer WS₂ under amorphous HfO₂"], "model": "The clean cell has 198 atoms and is 12.7 × 11.0 Å in the plane. It repeats 6 Å of monolayer WS₂ and 13 Å of amorphous HfO₂, with no vacuum. The periodic stack alternates unstrained monolayer WS₂ with amorphous HfO₂, whose outermost O atoms are 11 Å apart, across van der Waals gaps. One S atom has a weak bond of 2.9 Å to an exposed Hf. The oxide's faces have 2.9 hydroxyl groups per nm². The oxide was melted and quenched alone, between flat walls, on the learned potential NEP89, and then annealed on the learned potential PET-MAD, while a restraint kept the film from polarising along the normal. This one was chosen from 8 that r²SCAN+rVV10 relaxed, by their energies, gaps, built-in fields and odd coordinations. It was made with Mo, of which W then replaced all. r²SCAN+rVV10 aged it by keeping whichever of 294 local disturbances lowered it without ordering the glass further, and relaxed its atoms and its period. It is one model of many possible local structures.", "method": "Plane-wave PAW DFT in our DFT code, with waves that fade out about a cutoff of 510 eV and end at 561, the one k-point (¼, ¼, ¼) and 0.01 eV of Gaussian smearing. The meta-GGA r²SCAN and the screened hybrid HSE06 each relaxed all the atoms, at a fixed lattice. In this stack r²SCAN has rVV10 and HSE06 has D3(BJ), and the others have no dispersion. In the model that corrects for periodic images, the sheet has its bulk crystal's permittivities over one layer's spacing, and a further 0.6 Å of vacuum, with smoothed edges, parts it from the insulator on each side. That width was fitted to the far atoms' potentials in 58 charged states of such stacks with glasses, and in five with h-BN. The learned potential PET-MAD, which knows no charge, relaxed 42 starts near this site and proposed 15 forms. Rough neutral single points, and then the relaxed states' orbitals, suggested which charges could be stable with the Fermi level between about -1.3 and 3.7 eV on HSE06's scale below. No charge past ±4 was tried, nor past ±2 in a cell that differs from the clean one only by an O atom or an added H. This case is an exception, as its search went on to +6. r²SCAN relaxed the likeliest forms, and some that were built by rule, with the charge +6, +5, +4, +3, +2, +1 or 0. In each charge that it held, it also relaxed any new form among the lowest two that another learned potential found from those forms and 32 or more distortions. That search had two rounds, whose starts and forms are counted together, repeats included. The second had more and other distortions, and handed up to twice as many forms to r²SCAN. There were also starts with the guest bonded to nearby O atoms, as nitrite, sulfite or selenite, and with any H of its own as a proton beside it. HSE06 relaxed the lowest of them and further starts, with the charge +6, +5, +4, +2, +1 or 0. Each charge's lowest state was then solved again, in every functional, with a free spin and a search for lower electronic states. A charge counts only if it stays at the defect. Its periodic images are removed by this study's own solution of Komsa and Pasquarello's model, with a Gaussian charge and a fitted dipole between layers of calculated permittivity, lined up at the far atoms. As a check, HSE06 relaxed each state again in a cell of twice the area, without that search. A layer's band edges are calculated apart, in the same functional on a k-mesh, and lined up by the potential at its inner atoms. They are the bulk material's, and lack a thin layer's confinement, though a monolayer's are those of the lone sheet. A crystal's have r²SCAN's shift from spin–orbit coupling, which nothing else has, and a glass's lie in the tails of its bands. No energy has vibrations or temperature.", "known_errors": "Against 10 measured levels of dangling bonds at Si and SiC under SiO₂, HSE06 was 0.58 eV off on average (28% of the gap). That failed our check, as it did no better between like cases than predicting no change. On Si its +1/0 levels were on average 0.31 eV too low (28%), and its 0/−1 levels 0.13 eV too high (12%). On SiC those of a C adatom over a second-layer C, which may not be the measured centre, were 2.01 eV too high (62%). Against 46 measured levels of main-group defects in bulk crystals, placed in the middle of such stacks' channels, HSE06 gave a value for 43, and was 0.13 eV off on average (7% of the gap). That missed our marks, but beat predicting no change between like cases. Against 24 measured levels of transition metals placed likewise, HSE06 was 0.18 eV off on average (13% of the gap). That passed our check. Against 9 measured levels in insulators, which are less surely assigned, HSE06 gave a value for 7, and was 0.54 eV off on average (8% of the insulator's calculated gap), mostly too low. That missed our marks, but beat predicting no change between like cases. Against 36 measured valence offsets at insulators, HSE06 was 0.73 eV off on average (36% of their size), mostly too low. That missed our marks, but beat predicting no change between like cases. HSE06's isotropic hyperfine couplings were a median of 22% from 9 measured ones. That missed our marks, but beat predicting no change between like cases. A 4×4 k-mesh moved r²SCAN's formation energies of seven defects by up to 0.03 eV (about 1%) in a stack on Si that is 12 Å wide, and a Si vacancy's by 0.18 eV (about 5%) in one of 11 Å. The search for forms had one round unless the method says two, and it can miss a lower one, above all in a glass. After one round, a harder search put some charge over 0.1 eV lower in r²SCAN in 18 of 70 random defects, by 0.55 eV on average (19% of those formation energies) and up to 1.3. After two, a third round did so in 8 of 50 others, by 0.47 eV on average (23% of those formation energies) and up to 1.0. A state with fewer than two unpaired electrons had our DFT code's light search for lower electronic states, and its standard one lowered none of 180 such states. In 139 defects, VASP's r²SCAN levels on the same structures differed by 0.02 eV on average (0.8% of the first layer's HSE06 gap).", "notes": ["In HSE06 these atoms have left their sites in the clean stack, by up to 1.5 Å: in charge +6, +5 and +1, S199. The energies and levels of such a charge include that rearrangement.", "In charge +6 the atoms ended in different forms in HSE06 and r²SCAN, so part of their difference is one of structure.", "In HSE06's charge +2 the whole sheet has slid along the film, as only so small a cell allows. That is in its energy.", "A cell of twice the area moves HSE06's energy of charge +5 by -0.22 eV and +4 by -0.43 eV, so the values aren't converged to better than that.", "In a cell of twice the area, charge +4 relaxed to other bonds, which is part of its change there.", "The defect may have further levels in its own layer's wider gap, since a charge whose orbital lies in the bands of monolayer WS₂ can't be kept on it here.", "In charge +6 it lies 2.6 Å into the amorphous HfO₂ from interface 1, monolayer WS₂ under amorphous HfO₂.", "In charge +5 it lies 2.9 Å into the amorphous HfO₂ from interface 1, monolayer WS₂ under amorphous HfO₂.", "In charge +4 it lies 2.6 Å into the amorphous HfO₂ from interface 1, monolayer WS₂ under amorphous HfO₂.", "At a level outside the gap of monolayer WS₂, one of the two charges would in time give its carrier to those bands. It stays at the defect here, since this thin cell's gap is wider or its own atoms hold it.", "In the cell of twice the area, the stack rearranged far from the defect in charge +6, so that gives no check."], "conventions": "Edges, levels and orbitals count from each functional's own valence edge of monolayer WS₂, where that layer comes nearest to the defect. A formation energy has the Fermi level there, and exchanges atoms with orthorhombic S₈ and O₂ molecules. A solid element has its r²SCAN structure, a dense k-mesh, and no spin unless it's Cr, Mn, Fe, Co or Ni. Atoms keep their numbers in the clean stack. The near atoms' places count from the defect's centre, with z across the layers. Each is at its periodic image nearest that, so a bond may cross the cell's edge. An IAO charge is an atom's charge in our DFT code's intrinsic atomic orbitals. A distortion leaves out any shift of the whole sheet against the film.", "the_site_in_the_clean_stack_in_HSE06": {"atoms": [{"atom": "O124", "bonds_angstrom": ["Hf 2.103", "Hf 2.111", "Hf 2.156"], "bond_angles_degrees": [97.2, 108.5, 146.4], "iao_charge": -0.79}]}, "band_edges_eV": {"HSE06": {"monolayer WS₂": {"valence": 0.0, "conduction": 2.07}, "amorphous HfO₂": {"valence": -1.27, "conduction": 4.29}}, "HISS": {"monolayer WS₂": {"valence": 0.0, "conduction": 2.15}, "amorphous HfO₂": {"valence": -1.72, "conduction": 4.64}}, "TASK": {"monolayer WS₂": {"valence": 0.0, "conduction": 1.78}, "amorphous HfO₂": {"valence": -0.73, "conduction": 4.59}}, "r²SCAN": {"monolayer WS₂": {"valence": 0.0, "conduction": 1.71}, "amorphous HfO₂": {"valence": -0.79, "conduction": 3.63}}}, "lowest held charges as the Fermi level rises through the gap of monolayer WS₂": {"HSE06": ["+6", "+2", "0"], "HISS": ["+6", "+2", "0"], "TASK": ["+6", "+2", "0"], "r²SCAN": ["+6", "+2", "0"]}, "charge_transition_levels": [{"charges": "+6/+5", "against monolayer WS₂": {"in the gap": ["HSE06", "r²SCAN"], "over the conduction edge": ["HISS", "TASK"]}, "in_HSE06": {"both_charges_can_be_the_lowest": false, "note": "The two charges differ in their bonds, so the distortion and any relaxation energy include that rebonding, which may have a barrier.", "from the edges of monolayer WS₂, eV": {"under_conduction": 0.16}, "from the edges of amorphous HfO₂, eV": {"over_valence": 3.17, "under_conduction": 2.38}, "at the fixed atoms of charge +5": {"vertical_level_eV": -0.05, "relaxation_energy_eV": 1.96}}}, {"charges": "+6/+2", "eV": {"HSE06": 0.41, "HISS": 0.5, "TASK": 0.28, "r²SCAN": 0.07}, "against monolayer WS₂": {"in the gap": ["HSE06", "HISS", "TASK", "r²SCAN"]}, "in_HSE06": {"both_charges_can_be_the_lowest": true, "note": "The two charges differ in their bonds, so the distortion and any relaxation energy include that rebonding, which may have a barrier.", "from the edges of monolayer WS₂, eV": {"over_valence": 0.41, "under_conduction": 1.66}, "from the edges of amorphous HfO₂, eV": {"over_valence": 1.68, "under_conduction": 3.88}}}, {"charges": "+5/+4", "eV": {"HSE06": 0.03, "HISS": 0.02, "TASK": -0.05, "r²SCAN": -0.2}, "against monolayer WS₂": {"in the gap": ["HSE06", "HISS"], "under the valence edge": ["TASK", "r²SCAN"]}, "in_HSE06": {"both_charges_can_be_the_lowest": false, "mass_weighted_distortion_angstrom_root_u": 7.6, "note": "The two charges differ in their bonds, so the distortion and any relaxation energy include that rebonding, which may have a barrier.", "from the edges of monolayer WS₂, eV": {"over_valence": 0.03, "under_conduction": 2.03}, "from the edges of amorphous HfO₂, eV": {"over_valence": 1.3, "under_conduction": 4.25}, "at the fixed atoms of charge +5": {"vertical_level_eV": 2.5, "relaxation_energy_eV": 2.46}, "eV in a cell of twice the area": -0.18}}, {"charges": "+4/+2", "eV": {"HSE06": -0.15, "HISS": -0.1, "TASK": -0.37, "r²SCAN": -0.45}, "against monolayer WS₂": {"under the valence edge": ["HSE06", "HISS", "TASK", "r²SCAN"]}, "in_HSE06": {"both_charges_can_be_the_lowest": false, "mass_weighted_distortion_angstrom_root_u": 12.9, "note": "The two charges differ in their bonds, so the distortion and any relaxation energy include that rebonding, which may have a barrier.", "from the edges of monolayer WS₂, eV": {"over_valence": -0.15, "under_conduction": 2.22}, "from the edges of amorphous HfO₂, eV": {"over_valence": 1.12, "under_conduction": 4.44}, "eV in a cell of twice the area": 0.1}}, {"charges": "+2/+1", "eV": {"HSE06": 1.09, "HISS": 1.23, "TASK": 0.61, "r²SCAN": 0.69}, "against monolayer WS₂": {"in the gap": ["HSE06", "HISS", "TASK", "r²SCAN"]}, "in_HSE06": {"both_charges_can_be_the_lowest": false, "mass_weighted_distortion_angstrom_root_u": 13.6, "note": "The two charges differ in their bonds, so the distortion and any relaxation energy include that rebonding, which may have a barrier.", "from the edges of monolayer WS₂, eV": {"over_valence": 1.09, "under_conduction": 0.98}, "from the edges of amorphous HfO₂, eV": {"over_valence": 2.36, "under_conduction": 3.2}, "eV in a cell of twice the area": 1.04}}, {"charges": "+2/0", "eV": {"HSE06": 0.66, "HISS": 0.76, "TASK": 0.36, "r²SCAN": 0.36}, "against monolayer WS₂": {"in the gap": ["HSE06", "HISS", "TASK", "r²SCAN"]}, "in_HSE06": {"both_charges_can_be_the_lowest": true, "note": "The two charges differ in their bonds, so the distortion and any relaxation energy include that rebonding, which may have a barrier.", "from the edges of monolayer WS₂, eV": {"over_valence": 0.66, "under_conduction": 1.41}, "from the edges of amorphous HfO₂, eV": {"over_valence": 1.93, "under_conduction": 3.63}, "eV in a cell of twice the area": 0.63}}, {"charges": "+1/0", "eV": {"HSE06": 0.23, "HISS": 0.29, "TASK": 0.11, "r²SCAN": 0.02}, "against monolayer WS₂": {"in the gap": ["HSE06", "HISS", "TASK", "r²SCAN"]}, "in_HSE06": {"both_charges_can_be_the_lowest": false, "note": "The two charges differ in their bonds, so the distortion and any relaxation energy include that rebonding, which may have a barrier.", "from the edges of monolayer WS₂, eV": {"over_valence": 0.23, "under_conduction": 1.84}, "from the edges of amorphous HfO₂, eV": {"over_valence": 1.49, "under_conduction": 4.06}, "at the fixed atoms of charge +1": {"vertical_level_eV": 1.31, "relaxation_energy_eV": 1.09}, "eV in a cell of twice the area": 0.23}}], "U = E(q+1) + E(q−1) − 2E(q), in eV, by q": {"+1": {"HSE06": -0.87, "HISS": -0.94, "TASK": -0.5, "r²SCAN": -0.67}}, "charge_states": [{"charge": "+6", "formation_energy_eV": {"HSE06": -0.53, "HISS": -0.73, "r²SCAN": 1.81}, "in_HSE06": {"net_spin_moment_mu_B": 0, "atoms": [{"atom": "S199", "bonds_angstrom": {"O95": 1.527, "O160": 1.535, "O183": 1.557}, "bond_angles_degrees": [99.6, 100.8, 102.1], "iao_charge": 1.67}, {"atom": "Hf75", "bonds_angstrom": {"O128": 1.923, "O166": 1.995, "O143": 2.108, "O132": 2.143, "O99": 2.191, "O139": 2.223}, "iao_charge": 1.54, "iao_charge_in_the_clean_stack": 1.46}, {"atom": "O95", "bonds_angstrom": {"S199": 1.527, "Hf52": 2.289, "Hf77": 2.367}, "bond_angles_degrees": [95.6, 102.3, 158.5], "iao_charge": -0.82, "iao_charge_in_the_clean_stack": -0.81}, {"atom": "O160", "bonds_angstrom": {"S199": 1.535, "Hf69": 2.086}, "bond_angles_degrees": [101.8], "iao_charge": -0.8, "iao_charge_in_the_clean_stack": -0.78}, {"atom": "Hf93", "bonds_angstrom": {"O110": 2.043, "O102": 2.048, "O105": 2.065, "O104": 2.09, "O172": 2.124, "O130": 2.138}, "iao_charge": 1.55, "iao_charge_in_the_clean_stack": 1.49}, {"atom": "O157", "bonds_angstrom": {"Hf53": 2.015, "Hf73": 2.082, "Hf60": 2.52}, "bond_angles_degrees": [85.1, 126.3, 145.9], "iao_charge": -0.8, "iao_charge_in_the_clean_stack": -0.81}, {"atom": "O180", "bonds_angstrom": {"Hf56": 2.076, "Hf53": 2.124, "Hf59": 2.15, "Hf88": 2.754}, "bond_angles_degrees": [83.1, 94.3, 95.2, 106.5, 132.6, 134.6], "iao_charge": -0.79, "iao_charge_in_the_clean_stack": -0.82}], "new_bonds_angstrom": {"Hf53–O180": 2.12, "Hf58–O159": 2.44, "Hf77–O121": 2.31, "O95–S199": 1.53, "O160–S199": 1.54, "O183–S199": 1.56}, "broken_bonds_angstrom": {"Hf75–O95": 3.53, "Hf75–O160": 3.66, "Hf93–O157": 3.0, "Hf93–O180": 3.02}, "largest_move_of_a_host_atom_angstrom": {"within 5 Å": 1.17, "beyond": 0.58}, "included_correction_for_periodic_images_eV": 1.74, "near_atoms_angstrom": {"S199": [-1.11, 1.23, 1.32], "O157": [1.72, -0.37, 1.3], "O160": [-2.09, 0.95, 0.17], "O183": [-0.15, 2.23, 0.62], "O178": [-1.34, 0.52], "Hf73": [0.46, -2.02, 1.31], "S7": [-0.67, 0.07, -2.7], "Hf53": [1.84, 1.64, 1.41], "Hf69": [-3.08, -0.75, 0.85], "O105": [0.16, -1.42, 3.15], "O110": [0.69, 1.6, 3.08], "O95": [2.18, 2.2], "S18": [2.49, 0.09, -2.76], "O129": [-2.51, -0.92, 2.72], "S39": [0.91, -2.66, -2.71], "O170": [2.05, -3.23, 1.04], "O137": [3.74, -1.53, -0.12], "Hf93": [1.2, -0.01, 4.24], "Hf77": [-1.8, 4.02, 0.72], "Hf60": [3.53, -2.0, 1.95], "O180": [3.27, 1.8, 2.98], "O166": [-4.5, 0.36, 1.85], "O172": [3.07, -0.88, 3.72], "O139": [-3.83, 3.49, 0.52], "O130": [-0.6, -0.32, 5.35], "Hf88": [1.29, 3.29, 4.18], "Hf52": [-2.72, 3.14, 4.12], "Hf75": [-5.35, 2.11, 1.38], "O104": [1.37, 1.61, 5.55], "Hf59": [4.28, 3.51, 2.15], "Hf56": [4.74, 0.55, 3.74], "O102": [1.75, -1.0, 5.94], "O143": [-4.54, 3.32, 2.9], "O128": [-6.26, 1.45, -0.18], "O132": [5.88, 2.09, 2.95], "O99": [6.01, 3.83, 1.08]}}, "higher_forms_without_the_electronic_search": {"HSE06": [{"eV_higher": 0.14, "net_spin_moment_mu_B": 0, "new_bonds_angstrom": {"Hf52–O143": 2.43, "Hf53–O180": 2.04, "Hf58–O159": 2.46, "Hf63–O168": 2.81, "Hf69–S199": 2.85, "Hf77–O121": 2.3, "Hf93–O130": 2.26, "O95–S199": 1.5, "O110–S199": 1.54, "O183–S199": 1.55}, "broken_bonds_angstrom": {"Hf59–O180": 2.92, "Hf75–O95": 2.84, "Hf93–O157": 2.99}}], "r²SCAN": [{"eV_higher": 0.81, "net_spin_moment_mu_B": 0, "new_bonds_angstrom": {"Hf50–O115": 2.55, "Hf58–O159": 2.23, "Hf63–O129": 2.27, "Hf63–O168": 2.32, "Hf69–O127": 2.39, "Hf73–O129": 2.3, "Hf77–O121": 2.27, "Hf93–O130": 2.34, "O160–S199": 1.58, "O178–S199": 1.59, "O183–S199": 1.56}, "broken_bonds_angstrom": {"Hf50–O151": 3.17, "Hf63–O178": 4.02, "Hf83–O129": 3.6, "Hf93–O157": 2.88}}]}}, {"charge": "+5", "formation_energy_eV": {"HSE06": 1.38, "HISS": 1.47, "r²SCAN": 3.17}, "in_HSE06": {"net_spin_moment_mu_B": 1, "atoms": [{"atom": "S199", "bonds_angstrom": {"O183": 1.571, "O95": 1.603, "O110": 1.605, "Hf69": 2.848}, "bond_angles_degrees": [87.0, 95.1, 96.9, 102.7, 122.9, 133.7], "iao_charge": 1.48}, {"atom": "Hf53", "bonds_angstrom": {"O157": 2.004, "O180": 2.083, "O155": 2.115, "O120": 2.159, "O110": 2.236, "O183": 2.335}, "iao_charge": 1.43, "iao_charge_in_the_clean_stack": 1.6}, {"atom": "Hf59", "bonds_angstrom": {"O99": 1.941, "O167": 2.043, "O113": 2.066, "O132": 2.106, "O120": 2.231, "O155": 2.403}, "iao_charge": 1.55, "iao_charge_in_the_clean_stack": 1.55}, {"atom": "O180", "bonds_angstrom": {"Hf53": 2.083, "Hf93": 2.197, "Hf56": 2.313, "Hf88": 2.424}, "bond_angles_degrees": [90.2, 94.9, 98.7, 98.7, 127.1, 134.5], "iao_charge": -0.79, "iao_charge_in_the_clean_stack": -0.82}, {"atom": "Hf75", "bonds_angstrom": {"O128": 1.916, "O160": 1.975, "O166": 2.001, "O139": 2.113, "O143": 2.178}, "iao_charge": 1.51, "iao_charge_in_the_clean_stack": 1.46}, {"atom": "O95", "bonds_angstrom": {"S199": 1.603, "Hf52": 2.195, "Hf77": 2.447}, "bond_angles_degrees": [97.7, 104.2, 140.2], "iao_charge": -0.85, "iao_charge_in_the_clean_stack": -0.81}, {"atom": "Hf93", "bonds_angstrom": {"O102": 2.008, "O105": 2.049, "O104": 2.092, "O172": 2.119, "O180": 2.197, "O130": 2.297, "O110": 2.299}, "iao_charge": 1.51, "iao_charge_in_the_clean_stack": 1.49}, {"atom": "O157", "bonds_angstrom": {"Hf53": 2.004, "Hf73": 2.084, "Hf60": 2.355}, "bond_angles_degrees": [88.1, 133.3, 138.2], "iao_charge": -0.78, "iao_charge_in_the_clean_stack": -0.81}], "new_bonds_angstrom": {"Hf52–O143": 2.45, "Hf58–O159": 2.53, "Hf69–S199": 2.85, "Hf77–O121": 2.34, "Hf93–O130": 2.3, "O95–S199": 1.6, "O110–S199": 1.6}, "broken_bonds_angstrom": {"Hf59–O180": 2.88, "Hf75–O95": 2.88, "Hf93–O157": 2.84}, "largest_move_of_a_host_atom_angstrom": {"within 5 Å": 1.22, "beyond": 0.39}, "hirshfeld_spins": {"S199": 0.32, "Hf53": 0.26, "O183": 0.08, "O95": 0.07}, "hyperfine_couplings_MHz": [{"atom": "O95", "isotope": "O-17", "isotropic": -76.8, "principal_values": [-102.7, -64.3, -63.6]}, {"atom": "O183", "isotope": "O-17", "isotropic": -46.5, "principal_values": [-69.9, -35.0, -34.7]}, {"atom": "S199", "isotope": "S-33", "isotropic": -0.4, "principal_values": [-29.5, -26.1, 54.5]}, {"atom": "O110", "isotope": "O-17", "isotropic": -23.9, "principal_values": [-46.1, -13.3, -12.3]}], "localised_orbitals": [{"eV": 0.33, "spin": "up", "filling": 1.0, "share_on_the_near_atoms": 0.92, "largest_shares": {"S199": 0.31, "Hf53": 0.2, "O183": 0.09, "O95": 0.08}}, {"eV": 2.21, "spin": "down", "filling": 0.0, "share_on_the_near_atoms": 0.86, "largest_shares": {"S199": 0.26, "Hf53": 0.23, "O183": 0.08, "O110": 0.06}}], "included_correction_for_periodic_images_eV": 1.21, "near_atoms_angstrom": {"S199": [-0.73, 1.31, 1.67], "O178": [-1.14, -1.92, 0.55], "O157": [1.93, -0.47, 1.46], "O183": [-0.19, 2.4, 0.68], "Hf73": [0.6, 1.42], "Hf53": [1.86, 1.53, 1.4], "S7": [-0.87, 0.14, -2.74], "Hf69": [-2.71, -0.59, 0.93], "O160": [-2.95, 1.05, -0.08], "O110": [0.23, 1.47, 2.94], "O105": [0.31, -1.44, 3.25], "S18": [2.3, 0.16, -2.77], "O95": [-1.93, 2.22, 2.23], "O129": [-2.33, -0.82, 2.9], "S39": [0.72, -2.6, -2.74], "O170": [-3.25, 0.99], "O137": [3.85, -1.39, -0.1], "O155": [3.69, 0.42], "Hf93": [1.42, -0.02, 4.22], "Hf77": [-1.62, 4.14, 0.75], "O180": [2.74, 1.46, 3.29], "Hf60": [3.65, -2.01, 1.92], "O120": [2.12, 3.53], "O166": [-4.41, 0.23, 1.92], "Hf75": [-4.44, 1.93, 0.86], "O172": [3.22, -1.06, 3.8], "O139": [-3.6, 3.8, 0.37], "O130": [-0.54, -0.29, 5.38], "Hf88": [1.4, 3.25, 4.21], "Hf52": [-2.64, 3.1, 4.11], "O104": [1.59, 5.56], "Hf59": [4.35, 3.54, 2.09], "Hf56": [4.78, 0.51, 3.83], "O143": [-4.61, 3.15, 2.65], "O128": [-6.05, 1.53, -0.11], "O102": [1.82, -1.03, 5.92], "O132": [5.56, 2.21, 3.19], "O167": [3.76, 5.48], "O99": [5.87, 3.94, 0.95], "O113": [4.83, 4.38, 3.92]}}, "change of HSE06's formation energy in a cell of twice the area, eV": -0.22}, {"charge": "+4", "formation_energy_eV": {"HSE06": 1.41, "HISS": 1.49, "r²SCAN": 2.97}, "in_HSE06": {"net_spin_moment_mu_B": 0, "atoms": [{"atom": "S199", "bonds_angstrom": {"O183": 1.574, "O110": 1.619, "Hf53": 2.433, "Hf69": 2.795}, "bond_angles_degrees": [62.7, 70.9, 99.4, 123.9, 126.3, 154.6], "iao_charge": 0.99}, {"atom": "Hf59", "bonds_angstrom": {"O99": 1.914, "O167": 2.044, "O113": 2.076, "O132": 2.096, "O120": 2.197, "O155": 2.431}, "iao_charge": 1.52, "iao_charge_in_the_clean_stack": 1.55}, {"atom": "O180", "bonds_angstrom": {"Hf53": 2.067, "Hf56": 2.351, "Hf88": 2.359}, "bond_angles_degrees": [92.3, 97.7, 98.8, 99.1, 124.8, 133.0], "iao_charge": -0.78, "iao_charge_in_the_clean_stack": -0.82}], "new_bonds_angstrom": {"Hf53–O180": 2.07, "Hf53–S199": 2.43, "Hf69–S199": 2.8, "Hf77–O121": 2.45, "Hf93–O130": 2.28, "O110–S199": 1.62}, "broken_bonds_angstrom": {"Hf59–O180": 2.94}, "largest_move_of_a_host_atom_angstrom": {"within 5 Å": 1.27, "beyond": 0.32}, "localised_orbitals": [{"eV": -1.53, "spin": "both", "filling": 1.0, "share_on_the_near_atoms": 0.79, "largest_shares": {"S199": 0.32, "O183": 0.09, "O95": 0.08, "O110": 0.08}}], "included_correction_for_periodic_images_eV": 0.72, "near_atoms_angstrom": {"S199": [-0.47, 0.99, 1.37], "O178": [-1.12, -1.96, 0.54], "O183": [-0.21, 2.35, 0.63], "O157": [2.02, -0.54, 1.55], "Hf73": [0.62, -2.11, 1.41], "Hf53": [1.47, 1.41], "S7": [-0.89, 0.22, -2.74], "Hf69": [-2.71, -0.62, 0.94], "O160": [-2.92, 0.97, -0.13], "O110": [0.19, 1.34, 2.81], "S18": [2.28, 0.23, -2.75], "O105": [0.31, -1.5, 3.24], "S39": [0.7, -2.53, -2.74], "O129": [-2.31, -0.8, 2.92], "O95": [-2.42, 2.39, 2.16], "O170": [2.2, -3.27, 1.0], "O137": [3.9, -1.35, -0.08], "O155": [3.72, 0.43], "Hf93": [1.43, -0.06, 4.2], "O180": [2.72, 1.43, 3.31], "O120": [3.47], "Hf88": [1.46, 3.2, 4.22], "Hf59": [4.34, 3.56, 2.09], "Hf56": [4.8, 0.49, 3.87], "O132": [5.47, 2.21, 3.22], "O167": [3.71, -5.48, 1.93], "O99": [5.67, 4.07, 0.82], "O113": [4.82, 4.4, 3.93]}}, "change of HSE06's formation energy in a cell of twice the area, eV": -0.43}, {"charge": "+2", "formation_energy_eV": {"HSE06": 1.12, "HISS": 1.28, "r²SCAN": 2.07}, "in_HSE06": {"net_spin_moment_mu_B": 0, "atoms": [{"atom": "S199", "bonds_angstrom": {"O183": 1.696, "Hf69": 2.821}, "bond_angles_degrees": [116.2], "iao_charge": 0.05}], "new_bonds_angstrom": {"Hf52–O143": 2.41, "Hf53–O180": 2.34, "Hf58–O159": 2.63, "Hf69–S199": 2.82, "Hf77–O121": 2.44, "O183–S199": 1.7}, "largest_move_of_a_host_atom_angstrom": {"within 5 Å": 0.95, "beyond": 0.56}, "included_correction_for_periodic_images_eV": 0.17, "near_atoms_angstrom": {"S199": [-0.16, 0.87, -0.02], "O178": [-0.99, 0.54], "O183": [0.02, 2.51, 0.41], "Hf73": [0.69, -1.98, 1.53], "Hf69": [-2.47, -0.42, 0.94], "O157": [2.07, -0.4, 1.79], "Hf53": [1.72, 1.63, 1.44], "S7": [-1.19, -0.01, -2.84], "O160": [-3.08, 1.0, -0.25], "S18": [1.99, 0.01, -2.79], "O110": [0.64, 1.6, 3.1], "O105": [0.44, -1.4, 3.38], "O129": [-0.74, 2.93], "O95": [-2.26, 2.35, 2.05], "S39": [0.4, -2.73, -2.78], "O170": [2.25, -3.15, 1.06], "O137": [3.84, -1.25, -0.05]}}, "change of HSE06's formation energy in a cell of twice the area, eV": 0.06, "higher_forms_without_the_electronic_search": {"r²SCAN": [{"eV_higher": 0.16, "net_spin_moment_mu_B": 0, "new_bonds_angstrom": {"Hf53–O180": 2.63, "Hf53–S199": 2.54, "Hf58–O159": 2.56, "Hf73–S199": 2.54, "Hf93–O130": 2.42, "O157–S199": 1.79}}, {"eV_higher": 0.36, "net_spin_moment_mu_B": 0, "new_bonds_angstrom": {"S7–S199": 2.1, "Hf53–O180": 2.7, "Hf53–S199": 2.79, "Hf73–S199": 2.85, "Hf93–O130": 2.69}}]}}, {"charge": "+1", "formation_energy_eV": {"HSE06": 2.21, "HISS": 2.52, "r²SCAN": 2.76}, "in_HSE06": {"net_spin_moment_mu_B": 1, "atoms": [{"atom": "S199", "bonds_angstrom": {"Hf53": 2.572, "Hf73": 2.593}, "bond_angles_degrees": [97.1], "iao_charge": -0.37}], "new_bonds_angstrom": {"Hf53–O180": 2.74, "Hf53–S199": 2.57, "Hf73–S199": 2.59}, "largest_move_of_a_host_atom_angstrom": {"within 5 Å": 1.16, "beyond": 0.34}, "hirshfeld_spins": {"S199": 0.57, "O157": 0.14, "S7": 0.09}, "hyperfine_couplings_MHz": [{"atom": "S199", "isotope": "S-33", "isotropic": 34.9, "principal_values": [-32.8, -30.6, 168.2]}, {"atom": "S7", "isotope": "S-33", "isotropic": 131.3, "principal_values": [123.3, 124.9, 145.9]}, {"atom": "O157", "isotope": "O-17", "isotropic": -60.0, "principal_values": [-108.1, -36.1, -35.7]}, {"atom": "W6", "isotope": "W-183", "isotropic": 22.3, "principal_values": [19.2, 21.6, 25.9]}], "localised_orbitals": [{"eV": 1.19, "spin": "down", "filling": 0.0, "share_on_the_near_atoms": 0.8, "largest_shares": {"S199": 0.5, "O157": 0.12, "S7": 0.08}}], "included_correction_for_periodic_images_eV": 0.0, "near_atoms_angstrom": {"S199": [0.58, -0.07, -0.31], "Hf73": [0.5, -1.99, 1.44], "O178": [-1.3, 0.62], "Hf53": [1.79, 1.29], "O157": [1.92, -0.38, 1.82], "S7": [-0.69, 0.31, -2.8], "O183": [-0.09, 2.88, 0.49], "Hf69": [-2.77, -0.71, 0.95], "O160": [-2.98, 0.92, -0.07], "O110": [0.47, 3.04], "O105": [0.22, -1.42, 3.31], "S18": [2.5, 0.33, -2.85], "S39": [0.92, -2.43, -2.8], "O129": [-2.4, -0.81, 2.92], "O137": [3.68, -1.19, -0.07], "O170": [2.12, -3.1, 1.11], "O95": [-2.54, 2.21, 2.22]}}, "change of HSE06's formation energy in a cell of twice the area, eV": 0.01, "higher_forms_without_the_electronic_search": {"r²SCAN": [{"eV_higher": 0.12, "net_spin_moment_mu_B": 1, "new_bonds_angstrom": {"Hf53–O180": 2.64, "Hf53–S199": 2.57, "Hf69–S199": 2.68, "Hf73–S199": 2.74}}]}}, {"charge": "0", "formation_energy_eV": {"HSE06": 2.44, "HISS": 2.81, "r²SCAN": 2.79}, "in_HSE06": {"net_spin_moment_mu_B": 0, "atoms": [{"atom": "S199", "bonds_angstrom": {"Hf73": 2.5, "Hf53": 2.525, "Hf69": 2.713}, "bond_angles_degrees": [81.1, 94.4, 121.9], "iao_charge": -0.58}], "new_bonds_angstrom": {"Hf52–O143": 2.45, "Hf53–S199": 2.52, "Hf58–O159": 2.57, "Hf69–S199": 2.71, "Hf73–S199": 2.5}, "largest_move_of_a_host_atom_angstrom": {"within 5 Å": 0.3, "beyond": 0.28}, "localised_orbitals": [{"eV": -0.68, "spin": "both", "filling": 1.0, "share_on_the_near_atoms": 0.45, "largest_shares": {"S199": 0.28, "O183": 0.06}}], "included_correction_for_periodic_images_eV": 0.0, "near_atoms_angstrom": {"S199": [0.0, 0.0, 0.0], "Hf73": [0.66, -1.95, 1.42], "Hf53": [1.43, 1.65, 1.26], "O178": [-1.12, -2.37, 0.61], "Hf69": [-2.46, -0.73, 0.88], "O157": [2.13, -0.41], "O183": [0.08, 2.92, 0.49], "S7": [-1.14, 0.48, -2.86], "O160": [-3.01, 0.82, -0.2], "O110": [0.63, 1.51, 3.06], "S18": [2.04, 0.47, -2.82], "S39": [0.46, -2.27, -2.83], "O105": [0.39, -1.48, 3.32], "O129": [-2.24, -0.93, 2.89], "O95": [-2.35, 2.11], "O137": [3.8, -1.29, -0.02], "O170": [2.24, -3.14, 1.12]}}, "change of HSE06's formation energy in a cell of twice the area, eV": 0.01, "higher_forms_without_the_electronic_search": {"r²SCAN": [{"eV_higher": 0.55, "net_spin_moment_mu_B": 0, "new_bonds_angstrom": {"Hf53–O180": 2.61, "Hf53–S199": 2.52, "Hf69–O95": 2.12, "Hf69–S199": 2.56, "Hf70–O166": 2.29, "Hf73–S199": 2.57, "Hf92–O145": 2.6}, "broken_bonds_angstrom": {"S30–Hf70": 3.42, "Hf69–O166": 3.71, "Hf69–O190": 4.02}}, {"eV_higher": 0.88, "net_spin_moment_mu_B": 0, "new_bonds_angstrom": {"Hf53–O121": 2.34, "Hf53–S199": 2.58, "Hf58–O159": 2.35, "Hf69–S199": 2.73, "Hf73–S199": 2.46, "Hf77–O121": 1.99, "Hf93–O130": 2.6, "O183–H191": 0.96}, "broken_bonds_angstrom": {"Hf73–O141": 2.98, "Hf77–O183": 4.3, "Hf79–O121": 3.79, "O155–H191": 2.2}}]}}], "to_add_to_HSE06's_formation_energies_eV": {"with O from amorphous HfO₂ that is in equilibrium with the element Hf": -5.25}, "charges_tried_and_not_held": {"r²SCAN": {"+3": "a hole lay in the stack's own filled states, wholly or in part"}}, "agreement_of_the_functionals": {"formation_energies_of_one_sign": "5 of 6"}, "run_times": ["r²SCAN relaxation in our DFT code (198 atoms): 143 s on 16 vCPUs (AMD EPYC).", "search of the defect's forms with the learned potential PET-MAD, 2 runs (198 atoms): 155 to 197 s each on 16 vCPUs (Intel Xeon).", "r²SCAN single point with a search for lower states in our DFT code (198 atoms): 217 s on 16 vCPUs (AMD EPYC).", "r²SCAN rough single points on the proposed forms in our DFT code, 4 runs (198 atoms): 138 to 234 s each on 16 vCPUs (AMD EPYC 9755).", "r²SCAN relaxation in our DFT code, 41 runs (198 atoms): 18 to 43 s each on one H100.", "relaxations with a learned potential, and not DFT, 6 runs (198 atoms): 8 to 15 s each on one shared H100.", "r²SCAN single point with a search for lower states in our DFT code, 6 runs (198 atoms): 16 to 23 s each on one H100.", "HSE06 relaxation in our DFT code (198 atoms): 1,190 s on 16 vCPUs (AMD EPYC).", "HSE06 single point with a search for lower states in our DFT code (198 atoms): 57 s on one H200.", "HSE06 relaxation in our DFT code, 14 runs (198 to 396 atoms): 25 to 231 s each on one H100.", "HSE06 single point with a search for lower states in our DFT code, 9 runs (198 atoms): 54 to 292 s each on one H100.", "HISS single point with a search for lower states in our DFT code, 7 runs (198 atoms): 72 to 117 s each on one H100.", "TASK single point with a search for lower states in our DFT code, 6 runs (198 atoms): 16 to 41 s each on one H100.", "TASK single point with a search for lower states in our DFT code (198 atoms): 602 s on 16 vCPUs (AMD EPYC).", "HSE06 relaxation in our DFT code (396 atoms): 54 s on one H200."]}